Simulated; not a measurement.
{"formula": "Y4Si2O7S3", "space_group": "I4_1/amd", "property": "lattice thermal conductivity", "of": {"temperature_K": 300}, "method": {"name": "harmonic phonons by finite displacements in r²SCAN", "program": "Our DFT code for the forces and phonopy 4.13 for the interpolation, with our own scripts for the force constants and sums", "known_error": "In our tests of r²SCAN, 11 of 136 crystals with a measured structure had an imaginary mode, and in 7 crystals whose lowest mode was at 20i to 73i cm⁻¹, VASP's lay within 9 cm⁻¹ of it."}, "notes": ["The remaining notes are on the crystal's structure and ground state.", "The gap in r²SCAN is typically 20 to 30% too narrow, by our tests."], "caution": "Some of these results are doubtful; see the notes after them.", "structure": {"origin_choice": 2, "cell": {"a": 11.674, "c": 13.638}, "sites": [["Y", "16g", 0.1718, 0.4218, 0.875], ["Y", "16h", 0, 0.0136, 0.3409], ["Si", "16h", 0, 0.1249, 0.0961], ["O", "8e", 0, 0.25, 0.1482], ["O", "16h", 0, 0.0178, 0.1738], ["O", "32i", 0.1224, 0.1089, 0.0415], ["S", "4a", 0, 0.75, 0.125], ["S", "4b", 0, 0.25, 0.375], ["S", "16f", 0.3535, 0, 0]], "relaxed_in": "r²SCAN", "starting_structure": "a measured one from the Crystallography Open Database"}, "values": {"conductivity_W_per_m_K": null}, "ground_state": {"method": "r²SCAN", "program": "our DFT code", "energy_above_hull_meV_per_atom": 0, "magnetic_order": "none"}, "notes_on_the_results": {"notes": ["No conductivity was calculated, since the Boltzmann equation needs every phonon to be real.", "There are imaginary modes at 1 of the 2 wavevectors that were calculated. The lowest calculated mode is 24i cm⁻¹ at Γ. It has 48% of its kinetic energy on S and 45% on Y, and moves the atoms mostly perpendicular to c. S moves furthest. So the crystal would probably distort at 0 K, unless zero-point motion prevents it. Heat can make such a structure stable, which harmonic phonons can't show."]}, "run_times": {"this_property": ["Our DFT code, r²SCAN single point (64 atoms, 16 k-points): 53 s on 4 vCPUs (AMD EPYC).", "Our DFT code, r²SCAN single point, 46 runs: from 26 s (64 atoms, 16 k-points) to 1.9 min (128 atoms, 8 k-points) on 16 vCPUs, summing to 36 min.", "Our DFT code, r²SCAN DFPT permittivity and Born charges with their ground state (64 atoms, 16 k-points, further k-points of its own for the field's response): 68 s on 16 vCPUs (AMD EPYC).", "phonopy, phonon spectrum and thermal properties from given force constants (64 atoms): 17 s on 4 vCPUs (AMD EPYC).", "phonopy, phonon density of states from given force constants (64 atoms): 6 s on 4 vCPUs (AMD EPYC).", "Together these used 10 vCPU-hours."]}}